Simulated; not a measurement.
{"formula": "CsMgPuSe3", "space_group": "Cmcm", "property": "effective masses", "method": {"name": "r²SCAN+rVV10 without spin–orbit coupling or phonons, as the bare bands' conductivity masses, averaged over each edge's carriers at 300 K", "program": "The DFT code and BoltzTraP2 26.3.1"}, "notes": ["A carrier's mass is the harmonic mean over directions.", "The distance to the next band is the least at one k-point, among the states within 0.1 eV of the edge.", "The moments are held in their order, which a real crystal may have lost at 300 K. Another order, even of nearly the same energy, can halve or double a heavy mass.", "Values are capped at 50 mₑ. A heavier mass is only rough, and the interpolation's noise can make it far too light.", "In reality an actinide's 5f bands are much changed by spin–orbit coupling and by correlation, which are left out, so the figures for any edge that is made of them are only a rough guide.", "The remaining notes are on the crystal's structure and ground state.", "A partly filled 5f shell has several states in r²SCAN, and a calculation can end in one that is up to 0.1 eV per atom above the lowest, with another gap and another ranking of the magnetic orders.", "r²SCAN puts the filled 5f levels of plutonium too high and the empty ones too low, so the real gap may be much wider than r²SCAN's.", "With spin–orbit coupling a gap in r²SCAN+rVV10 is usually too narrow, so it needn't be nearer the real one than the gap without.", "r²SCAN+rVV10 can choose the wrong magnetic order, or give one to a crystal that really has none."], "caution": "Some of these results are doubtful; see the notes after them.", "structure": {"cell": {"a": 4.359, "b": 15.621, "c": 11.316}, "sites": [["Cs", "4c", 0, 0.2593, 0.25], ["Mg", "4c", 0, 0.5377, 0.25], ["Pu", "4a", 0, 0, 0], ["Se", "4c", 0, 0.9456, 0.25], ["Se", "8f", 0, 0.3806, 0.5566]], "relaxed_in": "r²SCAN+rVV10", "starting_structure": "a calculated one from the Alexandria database"}, "values": {"electron_mass_mₑ": 15, "electron_masses_by_direction_mₑ": {"along c": 5.4, "along a": "over 50", "along b": "over 50"}, "electron_density_of_states_mass_mₑ": 18, "effective_density_of_conduction_states_at_300_K_per_cm3": 2e+21, "distance_to_the_next_conduction_band_of_its_spin_eV": 0.0, "hole_mass_mₑ": "over 50", "hole_masses_by_direction_mₑ": {"along a": "over 50", "along c": "over 50", "along b": "over 50"}, "hole_density_of_states_mass_mₑ": 27, "effective_density_of_valence_states_at_300_K_per_cm3": 3.5e+21, "distance_to_the_next_valence_band_of_its_spin_eV": 0.0}, "ground_state": {"method": "r²SCAN+rVV10", "program": "dft", "energy_above_hull_meV_per_atom": 13, "magnetic_order": "antiferromagnetic"}, "notes_on_the_results": {"notes": ["Electrons: 5.36 mₑ along c, 67 along a and 290 along b, with a harmonic mean of 14.6. Their density-of-states mass, with all bands and valleys, is 18.2 mₑ. Two bands of one spin meet at the edge, to within 5 meV.", "Holes: 56 mₑ along a, 200 along c and 390 along b, with a harmonic mean of 120. Their density-of-states mass, with all bands and valleys, is 27.1 mₑ. At the edge's own wavevector, the next band of its spin lies 0.02 eV lower. Among the states within 0.1 eV of the edge, that vertical distance falls to zero.", "The gap of these bands, 1.07 eV, is well under HSE06's, 2.83, so their edges may be other states than the real ones, or have other shapes.", "The magnetic cell is twice as large as the crystal's primitive cell. That folds the bands, so the next band can be the same one, brought from another wavevector.", "The remaining notes are on the crystal's structure and ground state.", "The ground state's moments on plutonium are the spins alone, without the orbital moments that spin–orbit coupling brings. The real moments on plutonium, and their order, may be quite different, or they may vanish.", "The ground state's band edges weren't searched for again with spin–orbit coupling, so its gap with that may be too wide."], "on_the_method": {"known_error": "We have no test on magnets or on bands as narrow as its electrons' and holes', whose masses depend strongly on the functional, and whose real carriers often hop as small polarons."}}, "run_times": {"this_property": ["r²SCAN+rVV10 single point with band energies, 6 runs (24 atoms, 72 k-points, spin-polarised): from 3.1 min (bands at 26 k-points) to 16 min (bands at 320 k-points) on 16 vCPUs (Intel Xeon), summing to 51 min.", "BoltzTraP2, band interpolation and Boltzmann transport (24 atoms, 20 bands, 283 irreducible k-points): 4 s on 4 vCPUs (AMD EPYC).", "Together these used 14 vCPU-hours."]}}